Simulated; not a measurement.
{"formula": "NiP2O6", "space_group": "C2/c", "property": "relaxed structure and formation energy", "method": {"name": "r²SCAN+U (U = 2.4 eV on Ni)", "program": "dft", "known_error": "On oxides and halides with a U in our tests, it missed measured formation enthalpies by 0.03 eV per atom and volumes by 1% on average. Its competing phases and elements may have used any of our builds. Put on one zero, their energies agreed within 0.13 meV per atom in nine of ten, but about one magnetic run in fifty ended in another state."}, "notes": ["A learned potential took the relaxation's first steps, and DFT finished it. No distortion of lower symmetry was looked for, except any that an order of spins or orbitals brings, so the crystal may be unstable against one.", "The hull is built from a list of measured and predicted phases of these elements, in the same method. Most of those were relaxed by a learned potential and then loosely by DFT, which in a few left the potential's cell as it was.", "The energies of the metals with a U, and of O₂, F₂ and Cl₂, each have a shift that is fitted to measured formation enthalpies.", "A label such as O1 counts that element's sites, in the structure's order.", "A crystal with this formula and space group has been made, but this one began from another, predicted structure, and needn't have the same arrangement of atoms.", "The formation energy is relative to Ni's fitted energy, black P (measured enthalpies usually start from red P or else from white P, which lies higher) and O₂'s fitted energy.", "Its gap is called direct or indirect in the zone of the magnetic cell, which is twice as large as the crystal's primitive cell and folds its bands.", "In our tests on oxides of divalent Mn or Ni, the gap in r²SCAN with a U was mostly too narrow, by up to 1.8 eV.", "r²SCAN+U can choose the wrong magnetic order, or give one to a crystal that really has none."], "structure": {"cell": {"a": 9.63, "b": 8.739, "c": 4.994, "beta": 108.16}, "sites": [["Ni", "4e", 0, 0.1038, 0.25], ["P", "8f", 0.2114, 0.4086, 0.239], ["O", "8f", 0.1246, 0.0752, 0.6619], ["O", "8f", 0.1476, 0.2533, 0.1919], ["O", "8f", 0.1466, 0.495, 0.4566]], "relaxed_in": "r²SCAN+U (U = 2.4 eV on Ni)", "before_relaxation": {"source": "a calculated one from the Alexandria database", "space_group": "C2/c", "cell": {"a": 9.743, "b": 8.861, "c": 5.039, "beta": 108.21}, "sites": [["Ni", "4e", 0, 0.1058, 0.25], ["P", "8f", 0.212, 0.4091, 0.2405], ["O", "8f", 0.1245, 0.0744, 0.6608], ["O", "8f", 0.1474, 0.2554, 0.1947], ["O", "8f", 0.1472, 0.4966, 0.4563]]}}, "values": {"formation_energy_eV_per_atom": -2.218, "energy_above_hull_meV_per_atom": 0, "band_gap_eV": 4.78, "gap_is_direct": true, "least_direct_gap_eV": 4.78, "density_g_per_cm3": 3.6, "volume_Å3_per_atom": 11.09, "magnetic_order": "antiferromagnetic", "kind_of_order_is_decided_in_this_method": true, "net_moment_μB_per_formula_unit": 0.0, "dimensions_of_bonding": 3, "is_polar": false, "nearest_neighbours_Å": {"P–O": 1.48, "Ni–O": 2.02}, "neighbours": {"Ni": "6 O (2 at 2.02, 2 at 2.05 and 2 at 2.10 Å) [NiO₆ octahedron, angles 84 to 99°]", "P": "4 O at 1.48 to 1.60 Å", "O1": "1 P at 1.51 Å and 2 Ni at 2.05 and 2.10 Å", "O2": "1 P at 1.48 Å and 1 Ni at 2.02 Å (P–O–Ni 148°)", "O3": "2 P at 1.59 and 1.60 Å (136° apart)"}, "shortest_distances_of_other_pairs_Å": {"Ni–Ni": 3.09}, "lowest_mixture_of_other_formulas": [{"formula": "NiP4O11", "space_group": "P2_1/c", "share_of_atoms": 0.593, "formation_energy_eV_per_atom": -2.228, "structure_is_from": "the Materials Project"}, {"formula": "Ni2P2O7", "space_group": "P2_1/c", "share_of_atoms": 0.407, "formation_energy_eV_per_atom": -2.1, "structure_is_from": "the Materials Project"}], "energy_above_that_mixture_meV_per_atom": -43}, "notes_on_the_results": {"notes": ["Through its 6 O, Ni shares edges with 2 Ni, and corners with 6 P. Through its 4 O, P shares corners with 3 Ni and 2 P (P–O–P 136°).", "Another structure of this formula, one from the Materials Project in space group C2/c too, lies 3 meV per atom above the crystal, which counts as a tie, and its volume is about 4% larger.", "The relaxed crystal is itself among the listed phases, one from our own calculations.", "Occupations of the d shells' natural orbitals, out of 1 for each spin, with U = 2.4 eV on Ni: Ni, majority 1.00 × 3, 0.99 × 2 and minority 1.00 × 3, 0.11 × 2."]}, "run_times": {"relaxation_and_ground_state": ["The learned potential PET-OMat, first guess at the structure, which DFT may not use (18 atoms): 7 s on 4 vCPUs (Intel Xeon).", "r²SCAN+U single point, 7 runs (18 atoms): from 10 s (48 k-points, light settings) to 20 s (48 k-points, spin-polarised, light settings) on 4 vCPUs (AMD EPYC), summing to 1.8 min.", "r²SCAN+U single point, 11 runs (spin-polarised): from 9 s (36 atoms, 24 k-points, light settings) to 23 s (36 atoms, 112 k-points) on 16 vCPUs (AMD EPYC), summing to 2.5 min.", "r²SCAN+U relaxation (18 atoms, 48 k-points, spin-polarised, 7 steps): 15 s on 16 vCPUs (AMD EPYC).", "r²SCAN+U single point with band energies, 2 runs (36 atoms, 112 k-points, spin-polarised): 37 s (bands at 5 k-points) and 55 s (bands at 67 k-points) on 16 vCPUs (AMD EPYC).", "Together these used 76 vCPU-minutes."]}}